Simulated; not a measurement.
{"formula": "NaFeW2O8", "space_group": "P2/c", "property": "relaxed structure and formation energy", "method": {"name": "r²SCAN+U (U = 2.5 eV on Fe and 3 eV on W)", "program": "dft", "known_error": "On oxides and halides with a U in our tests, it missed measured formation enthalpies by 0.03 eV per atom and volumes by 1% on average. Its competing phases and elements may have used any of our builds. Put on one zero, their energies agreed within 0.13 meV per atom in nine of ten, but about one magnetic run in fifty ended in another state."}, "notes": ["A learned potential took the relaxation's first steps, and DFT finished it. No distortion of lower symmetry was looked for, except any that an order of spins or orbitals brings, so the crystal may be unstable against one.", "The values with spin–orbit coupling rest on a further run, with no atom moved and the spins started along c. All the others leave it out.", "The hull is built from a list of measured and predicted phases of these elements, in the same method. Most of those were relaxed by a learned potential and then loosely by DFT, which in a few left the potential's cell as it was.", "The energies of the metals with a U, and of O₂, F₂ and Cl₂, each have a shift that is fitted to measured formation enthalpies.", "A label such as O1 counts that element's sites, in the structure's order.", "The formation energy is relative to bcc Na, Fe's fitted energy, W's fitted energy and O₂'s fitted energy.", "Our list of phases has no other structure of this formula, so none was compared.", "Its gap is called direct or indirect in the zone of the magnetic cell, which is twice as large as the crystal's primitive cell and folds its bands.", "The formation energy isn't corrected for spin–orbit coupling.", "In our tests on oxides, the gap in r²SCAN with a U missed measured ones by 0.5 eV on average, and was about as often too wide as too narrow.", "r²SCAN+U can choose the wrong magnetic order, or give one to a crystal that really has none."], "structure": {"cell": {"a": 9.878, "b": 5.762, "c": 4.961, "beta": 90.47}, "sites": [["Na", "2e", 0, 0.1913, 0.25], ["Fe", "2f", 0.5, 0.1686, 0.25], ["W", "4g", 0.262, 0.3165, 0.7415], ["O", "4g", 0.145, 0.1206, 0.6184], ["O", "4g", 0.17, 0.4113, 0.0496], ["O", "4g", 0.3744, 0.3763, 0.4274], ["O", "4g", 0.3902, 0.1247, 0.908]], "relaxed_in": "r²SCAN+U (U = 2.5 eV on Fe and 3 eV on W)", "before_relaxation": {"source": "a calculated one from the Materials Project", "space_group": "P2/c", "cell": {"a": 10.026, "b": 5.83, "c": 5.078, "beta": 90.92}, "sites": [["Na", "2e", 0, 0.1877, 0.25], ["Fe", "2f", 0.5, 0.1608, 0.25], ["W", "4g", 0.2644, 0.3237, 0.7395], ["O", "4g", 0.1459, 0.1233, 0.6215], ["O", "4g", 0.171, 0.4094, 0.0514], ["O", "4g", 0.3749, 0.3752, 0.4226], ["O", "4g", 0.3925, 0.1249, 0.9085]]}}, "values": {"formation_energy_eV_per_atom": -2.145, "energy_above_hull_meV_per_atom": 0, "band_gap_eV": 2.73, "gap_is_direct": false, "least_direct_gap_eV": 2.77, "density_g_per_cm3": 6.76, "volume_Å3_per_atom": 11.77, "magnetic_order": "antiferromagnetic", "kind_of_order_is_decided_in_this_method": true, "net_moment_μB_per_formula_unit": 0.0, "band_gap_with_spin_orbit_eV": 2.72, "dimensions_of_bonding": 3, "is_polar": false, "nearest_neighbours_Å": {"W–O": 1.72, "Fe–O": 1.94, "Na–O": 2.33}, "neighbours": {"Na": "6 O (2 at 2.33, 2 at 2.35 and 2 at 2.39 Å) [NaO₆ octahedron, angles 74 to 114°; 2 more O at 3.20 Å]", "Fe": "6 O (2 at 1.94, 2 at 2.02 and 2 at 2.16 Å) [FeO₆ octahedron, uneven bonds, angles 77 to 104°]", "W": "6 O at 1.72 to 2.28 Å [WO₆ octahedron, uneven bonds, angles 71 to 103°]", "O1": "1 W at 1.72 Å and 2 Na at 2.35 and 2.39 Å", "O2": "2 W at 1.87 and 2.04 Å (113° apart) and 1 Na at 2.33 Å", "O3": "1 Fe at 1.94 Å and 2 W at 1.95 and 2.28 Å", "O4": "1 W at 1.87 Å and 2 Fe at 2.02 and 2.16 Å"}, "shortest_distances_of_other_pairs_Å": {"Fe–Fe": 3.15, "W–W": 3.26, "Na–Na": 3.32, "Fe–W": 3.51, "Na–W": 3.61}, "lowest_mixture_of_other_formulas": [{"formula": "Na2W4O13", "space_group": "P-1", "share_of_atoms": 0.792, "formation_energy_eV_per_atom": -2.241, "structure_is_from": "the Materials Project"}, {"formula": "Fe2O3", "space_group": "R-3c", "share_of_atoms": 0.208, "formation_energy_eV_per_atom": -1.703, "structure_is_from": "the Materials Project"}], "energy_above_that_mixture_meV_per_atom": -15}, "measured": ["Measured: band gap 2.3 eV (powder, optical)."], "notes_on_the_results": {"notes": ["Through its 6 O, Na shares edges with 2 Na, and corners with 8 W. Through its 6 O, Fe shares edges with 2 Fe, and corners with 8 W. Through its 6 O, W shares edges with 2 W, and corners with 4 Na and 4 Fe.", "The relaxed crystal is itself among the listed phases, one from the Materials Project, and the Materials Project or the COD lists a sample in its space group.", "Occupations of the d shells' natural orbitals, out of 1 for each spin, with U = 2.5 eV on Fe and 3 eV on W: Fe, majority 1.00 × 3, 0.99 × 2 and minority 0.24, 0.23, 0.11, 0.09, 0.08; W, 0.40, 0.38, 0.36, 0.35, 0.31 in both spins."]}, "run_times": {"relaxation_and_ground_state": ["The learned potential PET-OMat, first guess at the structure, which DFT may not use (24 atoms): 8 s on 4 vCPUs (Intel Xeon).", "r²SCAN+U single point, 9 runs (24 atoms): from 13 s (36 k-points, light settings) to 27 s (36 k-points, spin-polarised) on 4 vCPUs (AMD EPYC), summing to 2.9 min.", "r²SCAN+U single point, 13 runs (spin-polarised): from 8 s (24 atoms, 40 k-points, light settings) to 56 s (48 atoms, 64 k-points) on 16 vCPUs (AMD EPYC), summing to 4.3 min.", "r²SCAN+U relaxation (24 atoms, 36 k-points, spin-polarised, 7 steps): 23 s on 16 vCPUs (AMD EPYC).", "r²SCAN+U single point with band energies, 3 runs (48 atoms, spin-polarised): from 23 s (12 k-points, bands at 13 k-points) to 1.9 min (64 k-points, bands at 83 k-points) on 16 vCPUs (AMD EPYC), summing to 3.1 min.", "r²SCAN+U+SOC single point with band energies (48 atoms, 12 k-points, bands at 13 k-points): 9.4 min on 16 vCPUs (AMD EPYC).", "Together these used 4.8 vCPU-hours."]}}